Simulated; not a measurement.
{"formula": "Tl3IrF6", "space_group": "Immm", "property": "refractive index and optical absorption", "method": {"name": "r²SCAN by independent particles, moved to HSE06's gap, without excitons, local fields, phonons or spin–orbit coupling", "program": "dft", "known_error": "In our tests on 54 crystals with direct gaps over 1.2 eV, it missed the refractive index measured below the gap by 3% on average, while Abbe numbers were about a quarter too high, and absorption near the edge was often only half the measured."}, "notes": ["If p, d or f levels of Tl and Ir form a band edge, spin–orbit coupling mixes them, which can brighten a weak or forbidden transition, though not one that parity forbids, and can shrink the spread between polarisations.", "If this gap lies between the filled and the empty d levels of Ir, excitations within that shell can absorb light far below it.", "The onsets share the error of HSE06's gap. We have no test on such crystals, and in our tests on nine compounds of Pd, Pt or Ir without moments, none an oxide, fluoride or chloride, HSE06 missed the measured gap by 0.3 eV on average, either way.", "In our tests on five halides of Tl or Pb, HSE06's gap with the coupling was 0.4 to 1.0 eV narrower than the measured one.", "Coordinates of k are in the reciprocal axes of the conventional cell.", "The remaining notes are on the crystal's structure and ground state.", "In our tests on compounds of Rh, Ir, Pd, Pt or Au with oxygen or a halogen, the gap in r²SCAN was typically 30 to 50% narrower than HSE06's, which may itself be too wide.", "With spin–orbit coupling a gap in r²SCAN is usually too narrow, so it needn't be nearer the real one than the gap without."], "caution": "Some of these results are doubtful; see the notes after them.", "structure": {"cell": {"a": 5.967, "b": 7.095, "c": 9.29}, "sites": [["Tl", "2a", 0, 0, 0], ["Tl", "4j", 0.5, 0, 0.2895], ["Ir", "2c", 0.5, 0.5, 0], ["F", "4i", 0, 0, 0.2834], ["F", "8n", 0.246, 0.3131, 0]], "relaxed_in": "r²SCAN", "starting_structure": "a calculated one, made by putting other elements into a structure from the Materials Project or the Crystallography Open Database and relaxing it with the learned potential PET-OMat"}, "values": {"refractive_index_at_long_wavelengths": 1.82, "electronic_permittivity": 3.33, "refractive_index_at_589_nm": 1.87, "refractive_index_at_589_nm_by_polarisation": {"along a": 1.88, "along b": 1.84, "along c": 1.88}, "birefringence_at_long_wavelengths": 0.041, "birefringence_at_589_nm": 0.048, "abbe_number": 26, "onset_of_direct_absorption_at_1_per_μm_eV": 3.49, "onset_above_band_gap_eV": 0.15, "onset_of_direct_absorption_at_10_per_μm_eV": 5.88, "direct_absorption_at_589_nm_per_μm": 0, "efficiency_of_an_ideal_solar_cell_0.5_μm_thick_by_direct_absorption_percent": 1.3}, "ground_state": {"method": "r²SCAN", "program": "dft", "energy_above_hull_meV_per_atom": 39, "magnetic_order": "none"}, "notes_on_the_results": {"notes": ["Every transition is moved up by 1.27 eV, which makes the least direct gap 3.35 eV, as in HSE06. That is also its band gap.", "The transition across r²SCAN's least direct gap, at a point near k = (0.69, 0.2, 0), is weak: its Kane energy 2|p|²/m is 0.02 eV, as a mean over polarisations (0.00 along a, 0.00 along b and 0.06 along c). The first transition at that point whose mean Kane energy is 1 eV or more lies 2.69 eV higher.", "Some polarisation reaches 1 per μm at 3.46 eV, and at 3.68 eV all of them do, a spread of 0.22 eV. By axis, it is first reached at 3.47 eV along a, 3.68 eV along b and 3.46 eV along c.", "Up to 10 eV, the mean ε₂, smoothed by 0.1 eV, has peaks of 0.44 at 4.3 eV, 5.0 at 6.4 eV, 4.2 at 8.7 eV and 4.7 at 9.6 eV.", "Spin–orbit coupling, which is left out, narrows the least direct gap by 0.58 eV, and may move the onsets by as much. A solar cell's efficiency could be far from this one."]}, "run_times": {"this_property": ["HSE06 single point with band energies (10 atoms, 48 k-points, bands at 7 k-points): 13 s on 16 vCPUs (AMD EPYC).", "r²SCAN single point with independent-particle optics (10 atoms, 75 k-points, 93 bands, k·p interpolation between the k-points): 53 s on 4 vCPUs (Intel Xeon).", "r²SCAN single point with independent-particle optics (10 atoms, 75 k-points, 1 k-point for the optics, 22 empty bands): 14 s on 4 vCPUs (Intel Xeon).", "Together these used 7.9 vCPU-minutes."]}}